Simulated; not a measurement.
{"formula": "FePd5", "space_group": "Cmmm", "property": "relaxed structure and formation energy", "method": {"name": "r²SCAN", "program": "dft", "known_error": "On magnetic metals in our tests, it missed measured formation enthalpies by 0.08 eV per atom and volumes by 2% on average. Its competing phases and elements may have used one too. Put on one zero, their energies agreed within 0.13 meV per atom in nine of ten, but about one magnetic run in fifty ended in another state."}, "notes": ["A learned potential took the relaxation's first steps, and DFT finished it. No distortion of lower symmetry was looked for, except any that an order of spins or orbitals brings, so the crystal may be unstable against one.", "The hull is built from a list of measured and predicted phases of these elements, in the same method. Most of those were relaxed by a learned potential and then loosely by DFT, which in a few left the potential's cell as it was.", "In our tests the cohesive energies of 22 transition metals missed by 0.4 eV per atom on average, and a compound carries its elements' errors in proportion.", "The states at the Fermi level are averaged over about 0.1 eV.", "A label such as Pd1 counts that element's sites, in the structure's order.", "The formation energy is relative to ferromagnetic bcc Fe and fcc Pd (ferromagnetic in r²SCAN, unlike the real metal; the moments lower it by about 10 meV per atom).", "Our list of phases has no other structure of this formula, so none was compared.", "r²SCAN puts the magnetic metals Cr, Fe and Co too low in energy beside many of their compounds, so one that has been made can seem unstable, most of all where that element is among its competing phases. In our tests, the formation energies of CoSb, Co₂P, Zr₂Co, HfCo₂, FeGe, FeSi and Cr₃Si lay about 0.1 to 0.2 eV per atom above measured ones, but those of Pt's alloys with Cr or Fe (CrPt₃, FePt, FePt₃ and Fe₃Pt) lay about as far below.", "r²SCAN can give a metal moments that are too large, or that the real one lacks, and can choose the wrong order."], "structure": {"cell": {"a": 3.876, "b": 11.509, "c": 3.921}, "sites": [["Fe", "2a", 0, 0, 0], ["Pd", "2c", 0.5, 0, 0.5], ["Pd", "4i", 0, 0.3386, 0], ["Pd", "4j", 0, 0.1636, 0.5]], "relaxed_in": "r²SCAN", "before_relaxation": {"source": "a calculated one from the Alexandria database", "space_group": "Cmmm", "cell": {"a": 3.903, "b": 11.648, "c": 3.948}, "sites": [["Fe", "2a", 0, 0, 0], ["Pd", "2c", 0.5, 0, 0.5], ["Pd", "4i", 0, 0.3383, 0], ["Pd", "4j", 0, 0.1635, 0.5]]}}, "values": {"formation_energy_eV_per_atom": -0.135, "energy_above_hull_meV_per_atom": 0, "cohesive_energy_eV_per_atom": 4.33, "band_gap_eV": 0.0, "states_at_fermi_level_per_eV_per_atom": 0.69, "unenhanced_sommerfeld_coefficient_mJ_per_K2_per_mol_of_atoms": 1.63, "density_g_per_cm3": 11.16, "volume_Å3_per_atom": 14.57, "magnetic_order": "ferromagnetic", "kind_of_order_is_decided_in_this_method": true, "net_moment_μB_per_formula_unit": 5.26, "dimensions_of_bonding": 3, "is_polar": false, "nearest_neighbours_Å": {"Fe–Pd": 2.68, "Pd–Pd": 2.7}, "neighbours": {"Fe": "12 Pd (4 at 2.68, 4 at 2.72 and 4 at 2.76 Å) [cuboctahedron]", "Pd1": "8 Pd at 2.70 Å and 4 Fe at 2.76 Å [cuboctahedron]", "Pd2": "2 Fe at 2.68 Å and 10 Pd (2 at 2.70, 4 at 2.76 and 4 at 2.81 Å) [cuboctahedron]", "Pd3": "10 Pd at 2.70 to 2.81 Å and 2 Fe at 2.72 Å [cuboctahedron]"}, "shortest_distances_of_other_pairs_Å": {"Fe–Fe": 3.88}, "lowest_mixture_of_other_formulas": [{"formula": "Fe2Pd7", "space_group": "Fmmm", "share_of_atoms": 0.5, "formation_energy_eV_per_atom": -0.157, "structure_is_by_analogy": true}, {"formula": "FePd8", "space_group": "I4/mmm", "share_of_atoms": 0.5, "formation_energy_eV_per_atom": -0.104, "structure_is_from": "OQMD"}], "energy_above_that_mixture_meV_per_atom": -4}, "notes_on_the_results": {"notes": ["The relaxed crystal is itself among the listed phases, one from Alexandria."]}, "run_times": {"relaxation_and_ground_state": ["The learned potential PET-OMat, first guess at the structure, which DFT may not use (6 atoms): 7 s on 4 vCPUs (Intel Xeon).", "r²SCAN single point, 11 runs: from 7 s (6 atoms, 120 k-points, spin-polarised) to 88 s (12 atoms, 189 k-points, spin-polarised, light settings) on 4 vCPUs, summing to 4.4 min.", "r²SCAN single point, 3 runs (spin-polarised, light settings): from 8 s (12 atoms, 200 k-points) to 50 s (24 atoms, 100 k-points) on 16 vCPUs, summing to 68 s.", "r²SCAN single point (24 atoms, 308 k-points, spin-polarised): 4 s on one H100 GPU.", "r²SCAN relaxation (6 atoms, 480 k-points, spin-polarised, 5 steps): 15 s on 4 vCPUs (AMD EPYC 9R45).", "r²SCAN relaxation (6 atoms, 972 k-points, spin-polarised, 4 steps): 4 s on one H100 GPU.", "r²SCAN relaxation, 3 runs (spin-polarised): from 10 s (12 atoms, 240 k-points, 5 steps) to 60 s (24 atoms, 308 k-points, 4 steps) on 16 vCPUs, summing to 89 s.", "r²SCAN single point (6 atoms, 378 k-points, spin-polarised, light settings): 32 s on 4 vCPUs (Intel Xeon 6975P-C).", "r²SCAN single point with band energies (6 atoms, 972 k-points, bands at 375 k-points, spin-polarised): 36 s on 4 vCPUs (AMD EPYC 9R45).", "Together these used 66 vCPU-minutes and 8 s of an H100."]}}